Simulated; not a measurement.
{"formula": "Mg2Mo3O8", "space_group": "P6_3mc", "property": "point defect", "of": {"defect": "Cr on Mg's site", "site": ["Mg", "2b", "1/3", "2/3", 0.4355]}, "method": {"name": "HSE06 supercell at one k-point, with the atoms held where r²SCAN left them after a search in PBEsol, and corrected for its size", "program": "VASP 6.6.1, with our DFT code for the band gap and the permittivities, and pydefect 0.10.1 for the correction", "known_error": "Twelve levels of V to Ni in five semiconductors, none an oxide or halide, lay 0.2 eV too near the valence band on average and up to 0.75."}, "notes": ["Only the nearest neighbours are listed, so longer bonds may be left out.", "In such a compound of Mo, HSE06's gap may be too wide as well as too narrow, and the levels' depths err with it.", "The remaining notes are on the crystal's structure and ground state.", "The gap in r²SCAN is typically 20 to 30% too narrow, by our tests."], "caution": "Some of these results are doubtful; see the notes after them.", "structure": {"cell": {"a": 5.754, "c": 9.923}, "sites": [["Mg", "2b", "1/3", "2/3", 0], ["Mg", "2b", "1/3", "2/3", 0.4355], ["Mo", "6c", 0.1455, 0.8545, 0.6968], ["O", "2a", 0, 0, 0.0543], ["O", "2b", "1/3", "2/3", 0.8024], ["O", "6c", 0.1674, 0.8326, 0.3138], ["O", "6c", 0.4875, 0.5125, 0.5806]], "relaxed_in": "r²SCAN", "starting_structure": "a measured one from the Crystallography Open Database"}, "values": {"host_band_gap_eV": 2.98, "stable_charges": null, "transition_levels": [{"charges": "+4/+1", "above_valence_band_eV": null, "below_conduction_band_eV": null}, {"charges": "+1/0", "above_valence_band_eV": null, "below_conduction_band_eV": null}]}, "ground_state": {"method": "r²SCAN", "program": "our DFT code", "energy_above_hull_meV_per_atom": 0, "magnetic_order": "none"}, "notes_on_the_results": {"notes": ["Charges from +4 to 0 were calculated, in a supercell of 78 atoms whose images lie 9.9 Å apart. There, at one mean-value k-point, away from Γ, VASP relaxed 26 defect structures with PBEsol, and then, with r²SCAN, the best at each charge that the defect held. A relaxation stops, often at its first step in the second functional, once it is predicted to gain under 4 meV more in the first or 8 meV in the second, and that gain is counted. One that runs out of steps may have up to 50 meV left. The size correction (after Kumagai and Oba) uses a static permittivity of 6.8 to 13.8 by axis. Of two sites it is on the one that is lowest at a charge of +4, by 0.12 eV in PBEsol. Its other charges were started only there, and on another site its levels may differ.", "VASP then ran HSE06 on three of the defect's structures and on the perfect cell, with the atoms held. Those are the states that were stable in r²SCAN or might become so, and the hybrid hasn't tested any other charge. The valence-band top is the perfect cell's highest level, moved by r²SCAN's step from its k-point to the true top, and the gap of 3.0 eV is HSE06's by our DFT code.", "As the Fermi level rises through the gap, the defect's charge seems to go from +4 to +1, then 0. (+4/+1) isn't settled: at a charge of +3, a further electron may well be held like the one before it, but this method can't show by how much. The charge of +1 may not be stable at all, since the state at a charge of +2 may lie lower. (+1/0) isn't settled, and came out 2.56 eV above the valence-band top and 0.42 eV below the conduction-band bottom. No negative state was found to be stable in the gap.", "Counting from the valence-band top, the study from r²SCAN's energies, in the same gap, has (+1/0) at 2.34 eV.", "At a charge of +4, with four unpaired electrons and 70% of the atoms' spin on one Cr, it has 6 O at 1.98 to 2.06 Å, where Mg had 6 O at 2.05 to 2.11 Å. At a charge of +1, with three unpaired electrons and 93% of the atoms' spin on one Cr, it has 6 O at 1.98 to 2.01 Å, where Mg had 6 O at 2.05 to 2.11 Å. At a charge of 0, with two unpaired electrons and 67% of the atoms' spin on one Cr, it has 6 O at 1.95 to 2.04 Å, where Mg had 6 O at 2.05 to 2.11 Å.", "At a charge of 0, HSE06 leaves a force of 1.4 eV/Å, net of any in the perfect cell, on an atom, so that state might gain up to some tenths of an eV by relaxing.", "Where Cr has a partly filled d or f shell, its levels are less sure, since its structures and spins are r²SCAN's, and a hybrid too can misplace such a shell. No run was made at a negative charge, since the search stops where PBEsol shows no level of the defect's own for more electrons, so such a state isn't ruled out.", "These further numbers aren't settled. By HSE06's own states, at +4, +1 and 0, (+4/+1) lies 0.30 eV above the valence-band top."]}, "run_times": {"this_property": ["Our DFT code, r²SCAN single point (26 atoms, 48 k-points): 14 s on 4 vCPUs (Intel Xeon).", "Our DFT code, HSE06 single point with band energies (26 atoms, 48 k-points, bands at 1 k-point): 59 s on 16 vCPUs (AMD EPYC).", "Our DFT code, r²SCAN single point with band energies (26 atoms, 75 k-points, bands at 4 k-points): 21 s on 4 vCPUs (Intel Xeon).", "Our DFT code, r²SCAN DFPT Γ-point phonons, permittivity and Born charges with their ground state (26 atoms, 75 k-points, further k-points of its own for the field's response): 3.0 min on 16 vCPUs (Intel Xeon).", "pydefect, finite-size charge corrections, 25 runs: 2 to 3 s each on 4 vCPUs, summing to 66 s.", "Its runs, timed or not, include those on the perfect crystal, and the semilocal search for the defect's structures."]}}